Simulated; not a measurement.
{"formula": "SrIr2P2", "space_group": "P3_221", "property": "Raman spectrum", "method": {"name": "harmonic modes at Γ, from force constants, Born charges and Raman tensors by perturbation theory in r²SCAN, with Placzek's formula for a powder's areas at 532 nm and 300 K, off resonance", "program": "The DFT code, with our own scripts for the modes, their symmetries and their areas", "known_error": "In our tests on 40 insulators, half of 110 measured Raman lines were met within 1.4%, and nine in ten within 7%."}, "notes": ["Strongest means of largest area. Widths aren't calculated, and a narrow line may stand taller.", "Only a few kinds of bond are examined in naming a mode's motion, so it may also stretch others.", "Polar modes are given at their transverse frequencies, with only the Raman area that is scattered within about 15 cm⁻¹ of those. Their longitudinal and oblique waves scatter at other frequencies, and are left out of the lines, the total and the shares.", "Stability away from Γ wasn't calculated.", "The values leave out spin–orbit coupling.", "The remaining notes are on the crystal's structure and ground state.", "The ground state's two gaps alone don't show whether spin–orbit coupling has inverted the bands.", "With spin–orbit coupling a gap in r²SCAN is usually too narrow, unless the bands are inverted, so it needn't be nearer the real one than the gap without."], "caution": "Some of these results are doubtful; see the notes after them.", "structure": {"cell": {"a": 6.729, "c": 7.11}, "sites": [["Sr", "3a", 0.3997, 0, "2/3"], ["Ir", "3a", 0.8707, 0, "2/3"], ["Ir", "3b", 0.4902, 0, "1/6"], ["P", "6c", 0.1232, 0.7839, 0.0422]], "relaxed_in": "r²SCAN", "starting_structure": "a calculated one from the Materials Project"}, "values": {"lines_allowed_by_symmetry": 20, "strongest_line_cm-1": null, "strongest_line_percent_of_area": null, "strongest_line_efficiency_1e-9_per_cm_per_sr": null, "total_efficiency_1e-9_per_cm_per_sr": null, "lines": [{"frequency_cm-1": 98, "symmetry": "A1", "area_percent_of_strongest": null, "kinetic_energy_and_motion": "Ir 87%"}, {"frequency_cm-1": 98, "symmetry": "E", "area_percent_of_strongest": null, "kinetic_energy_and_motion": "Ir 92%"}, {"frequency_cm-1": 108, "symmetry": "E", "area_percent_of_strongest": null, "kinetic_energy_and_motion": "Sr 86%"}, {"frequency_cm-1": 116, "symmetry": "E", "area_percent_of_strongest": null, "kinetic_energy_and_motion": "Ir 93%"}, {"frequency_cm-1": 127, "symmetry": "E", "area_percent_of_strongest": null, "kinetic_energy_and_motion": "Sr 50%, Ir 44%"}, {"frequency_cm-1": 131, "symmetry": "E", "area_percent_of_strongest": null, "kinetic_energy_and_motion": "Ir 52%, Sr 45%"}, {"frequency_cm-1": 133, "symmetry": "A1", "area_percent_of_strongest": null, "kinetic_energy_and_motion": "Ir 49%, Sr 48%"}, {"frequency_cm-1": 144, "symmetry": "E", "area_percent_of_strongest": null, "kinetic_energy_and_motion": "Ir 67%, Sr 32%"}, {"frequency_cm-1": 147, "symmetry": "A1", "area_percent_of_strongest": null, "kinetic_energy_and_motion": "Ir 54%, Sr 42%"}, {"frequency_cm-1": 157, "symmetry": "E", "area_percent_of_strongest": null, "kinetic_energy_and_motion": "Sr 53%, Ir 46%"}, {"frequency_cm-1": 176, "symmetry": "E", "area_percent_of_strongest": null, "kinetic_energy_and_motion": "Ir 91%"}, {"frequency_cm-1": 289, "symmetry": "A1", "area_percent_of_strongest": null, "kinetic_energy_and_motion": "P 96%"}, {"frequency_cm-1": 299, "symmetry": "E", "area_percent_of_strongest": null, "kinetic_energy_and_motion": "P 95%"}, {"frequency_cm-1": 307, "symmetry": "E", "area_percent_of_strongest": null, "kinetic_energy_and_motion": "P 93%; stretches Ir–P"}, {"frequency_cm-1": 342, "symmetry": "E", "area_percent_of_strongest": null, "kinetic_energy_and_motion": "P 90%; stretches Ir–P"}, {"frequency_cm-1": 361, "symmetry": "E", "area_percent_of_strongest": null, "kinetic_energy_and_motion": "P 91%; stretches Ir–P"}, {"frequency_cm-1": 365, "symmetry": "A1", "area_percent_of_strongest": null, "kinetic_energy_and_motion": "P 96%; stretches Ir–P"}, {"frequency_cm-1": 446, "symmetry": "E", "area_percent_of_strongest": null, "kinetic_energy_and_motion": "P 94%; stretches Ir–P"}, {"frequency_cm-1": 482, "symmetry": "A1", "area_percent_of_strongest": null, "kinetic_energy_and_motion": "P 94%; stretches Ir–P"}, {"frequency_cm-1": 491, "symmetry": "E", "area_percent_of_strongest": null, "kinetic_energy_and_motion": "P 98%; stretches Ir–P"}], "optical_modes_by_where_symmetry_allows_them": {"Raman": "6A1", "infrared": "8A2", "Raman and infrared": "14E"}, "mean_electronic_permittivity": 32.72}, "ground_state": {"method": "r²SCAN", "program": "dft", "energy_above_hull_meV_per_atom": 0, "magnetic_order": "none"}, "notes_on_the_results": {"notes": ["In r²SCAN the least direct gap is only 0.38 eV, under our limit of 0.7 eV, below which a response of third order depends strongly on the gap, and may not be converged. So the lines' areas are unsettled, and nothing that rests on them counts as a value.", "By the unsettled areas, the line of largest area, at 147 cm⁻¹ and of symmetry A1, has an efficiency of 249522 × 10⁻⁹ per cm and steradian, and 21% of the area of all the transverse lines. Together, they have 1179419 × 10⁻⁹ per cm and steradian.", "The line at 98 cm⁻¹ is 90% as strong as the strongest, so a small error could make them change places.", "In the vibration at 147 cm⁻¹, with the largest move of an atom taken as 0.1 Å, the first-order changes of length include −0.01 to +0.02 Å for Ir–P (2.27 to 2.41 Å long, and changing most at 2.32) and −0.04 to +0.06 Å for Sr–P (3.08 to 3.16 Å long, and changing most at 3.11).", "For the three strongest lines by the unsettled areas, the sites with at least 15% of the kinetic energy are: Ir1 (49%) and Sr (42%) in the A1 line at 147 cm⁻¹; Ir2 (63%) and Ir1 (24%) in the A1 line at 98 cm⁻¹; P (96%) in the A1 line at 289 cm⁻¹. An element's sites are numbered in the structure's order.", "With a least direct gap of only 0.38 eV in r²SCAN, the Raman strengths are rough, and in our test a gap of 1.2 eV gave ZnO the wrong strongest line. They grow fast as a gap narrows, so any error in the gap shows in them, and a laser of 2.33 eV that is near the real gap, or above it, gives other strengths, by resonance.", "The remaining notes are on the crystal's structure and ground state.", "In r²SCAN, a gap as narrow as this crystal's is often half the real one, or less."]}, "run_times": {"this_property": ["r²SCAN DFPT Γ-point phonons, permittivity and Born charges with their ground state (15 atoms, 144 k-points, further k-points of its own for the field's response): 3.0 min on 16 vCPUs (AMD EPYC).", "r²SCAN DFPT Raman tensors and χ⁽²⁾ with their ground state (15 atoms, 4×4×4 k-mesh, 6×6×6 k-mesh for the density and further k-points of its own for the field's response): 42 min on 16 vCPUs (AMD EPYC).", "Together these used 12 vCPU-hours."]}}